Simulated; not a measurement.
{"fragment": "MoCl5", "formula": "MoCl5", "covered_by": "Zn*, 16 in the cell, or 14.3 a nm²", "face": "Mo(110)", "about": "Part of a network of reactions for the thermal atomic layer deposition of Mo on itself. The slab was cut from the crystal at rev-vdW-DF2's lattice (a = 3.149 Å), and is 6.7 Å thick, with its lowest 50% of atoms held. In rev-vdW-DF2's tests of this slab with Cl, CO and an adatom, a finer k-mesh than the energies' moved an energy of adsorption by up to 0.03 eV (1.5%), a wider cell (where the site was the same) by 0.02 eV (0.8%), and more held layers by 0.02 eV (0.9%), where the percentages are of those energies' mean size. ", "method": "Plane-wave PAW DFT in our DFT code. rev-vdW-DF2 made the structures and vibrations, from starts that learned potentials proposed, and r²SCAN+rVV10, optB88-vdW and RPBE are single points on those structures. optB88-vdW is close kin to rev-vdW-DF2, so their agreement shows little. RPBE has no dispersion, so it binds large fragments too weakly, to the slab and to each other. A star marks what is adsorbed. Energies are electronic, with no zero-point energy unless they say so. PET-MAD ran with D3 dispersion. The slab is Mo64, with its lowest 32 atoms held, in a cell of 1.12 nm² by 27.5 Å, with a dipole correction. Its k-mesh is 2×2 shifted for structures and 3×3 for energies, which are extrapolated from a Gaussian smearing of 0.2 eV. Each energy had a search for lower electronic states. rev-vdW-DF2's also tested for a magnet, and the other methods have spin only where it found one. In a bond or a structure the slab's atoms are marked (s) and the layer's (l), and z is from the slab's highest atom under the layer alone. Atoms count as bonded within 1.22 times the sum of their covalent radii plus 0.1 Å, and hollows of different stacking aren't told apart. Wavenumbers are with the slab held still, so by the reduced mass the stretch of a bond to one of its atoms is too low, by up to about half where that atom is much the lighter. The layer is held still too, so the stretch of a heavy atom's bond to one of its light atoms can be several times too low. The layer serves as the surface. Its atoms stay near their places in the lowest arrangement found in which all touch the slab, and none of the slab's moves by over about 1.8 Å. Each energy is taken against that layer alone. Whatever the equation names is added to the whole layer. Whether such a layer would form, or last at a process's temperature, isn't tested here.", "the_layer_alone_in_rev-vdW-DF2": {"copies_by_their_bonds": {"Zn to 4 Mo": 16}, "contacts_of_bonding_length_between_copies": {"Zn–Zn": 32}}, "known_errors": ["Against 9 binding energies of H, O and small molecules on Ru, Rh and Ir, derived from measurements, the mean absolute error was 0.33 eV (29% of the mean size) in rev-vdW-DF2, 0.49 (43%) in r²SCAN+rVV10, 0.33 (29%) in optB88-vdW and 0.29 (25%) in RPBE. In rev-vdW-DF2, all of them were too strong. RPBE's error is mostly that of NH₃ and two alkanes, which it binds too weakly or not at all. In rev-vdW-DF2, 7 differences between them of over 0.2 eV (0.61 on average) were 25% off, and 100% had the right sign. So rev-vdW-DF2 missed our pass mark (0.2 eV and 25%, with differences under 50% off and 85% right in sign). Trends between faces are barely tested. No measured case had a halogen, a precursor or a large ligand, or was on Mo or a compound.", "In all 26 whole reactions that were checked against tabulated enthalpies (of metal halides, carbonyls and RuO₄), all four methods put the way from the gaseous precursor to the film too far uphill, by a mean 1.6 to 1.9 eV a molecule (47% to 57% of the mean size). Their spread doesn't show this error, and how it's shared among the steps is unknown.", "That check is of clean faces. Among spectators only two values were checked, water's binding among O on Ru and CO's barrier to burning among O on Rh (with 0.44 of a layer, against the measured 0.5), and the mean absolute error was 0.18 eV (20% of the mean size) in rev-vdW-DF2, 0.33 (37%) in r²SCAN+rVV10, 0.18 (21%) in optB88-vdW and 0.27 (30%) in RPBE. These are too few for a pass.", "A lower arrangement may exist. A fragment that is no step's reactant has seldom had such a start.", "Of 161 random states and tops on covered faces, a search twice as long from another seed found one lower by over 0.1 eV for 29 (18%), by 1.12 eV at most, and only a higher one for 25. It found one for 1 of the 2 that had none.", "In 14 random cases with no spin in the narrower cells, VASP's r²SCAN+rVV10 gave the saddles' heights over their two ends within 0.008 eV of this program's on average (1.0% of their mean size), and 0.04 eV at worst."], "search": "The learned potential PET-MAD relaxed 112 starts, and then 96 changes to the lowest. The starts brought the free molecule down onto the layer, and as that could bond its centre to the surface, 72 more were docked. Another learned potential relaxed the lowest again, with more starts. DFT relaxed 5 of the proposed structures.", "reaction": "MoCl5(g) → MoCl5*", "its_energy_eV": {"covered": {"rev-vdW-DF2": -2.75, "r²SCAN+rVV10": -3.85, "optB88-vdW": -2.88, "RPBE": -1.27, "range": "2.58 eV, 96% of their mean size (1.10 eV without RPBE)", "signs": "agree"}, "clean": {"rev-vdW-DF2": -6.33, "r²SCAN+rVV10": -6.95, "optB88-vdW": -6.17, "RPBE": -4.09}}, "rise_from_the_clean_face_eV": {"rev-vdW-DF2": 3.58, "r²SCAN+rVV10": 3.1, "optB88-vdW": 3.3, "RPBE": 2.82, "range": "0.76 eV, 24% of their mean size (0.48 eV without RPBE)", "signs": "agree"}, "in_rev-vdW-DF2": {"bonded": "Mo to 2 Zn; Cl to 1 Zn (×4)", "bonded_on_the_clean_face": "Mo to 4 Mo; Cl to 3 Mo (×4)", "bonds_to_the_slab_Å": {"Mo1–Zn(l)": [2.93, 2.93], "Cl3–Zn(l)": [2.36], "Cl4–Zn(l)": [2.44], "Cl5–Zn(l)": [2.44], "Cl6–Zn(l)": [2.36]}, "own_bonds_Å": {"Mo1–Cl2": 2.3, "Mo1–Cl3": 2.46, "Mo1–Cl4": 2.45, "Mo1–Cl5": 2.45, "Mo1–Cl6": 2.46}, "bader_charge_e": -1.3, "bader_charges_e": {"Mo1": 1.39, "Cl2": -0.46, "Cl3": -0.56, "Cl4": -0.56, "Cl5": -0.56, "Cl6": -0.56}, "work_function_eV": {"the_layer_alone": 4.59, "with_it": 5.66}, "moment_of_the_cell_μB": 2.87, "wavenumbers_cm-1": "21 31 32 76 83 84 113 114 122 164 172 196 208 239 253 266 274 360", "structure_Å": "Mo1 0.00 0.00 4.63; Cl2 0.00 0.00 6.93; Cl3 2.01 -1.42 4.58; Cl4 1.41 2.00 4.51; Cl5 -1.41 -2.00 4.51; Cl6 -2.01 1.42 4.58; Zn(l) 0.95 1.35 2.20; Zn(l) -0.96 -1.35 2.20; Zn(l) 1.83 -1.29 2.23; Zn(l) -1.83 1.30 2.23"}, "doubts": ["Some of these results are doubtful; see the notes after them."], "notes_on_the_results": {"doubts": ["In rev-vdW-DF2 2 of 4 starts of MoCl5* on the clean face didn't stay as they were. The lowest of those became MoCl* + 4 Cl*, 1.61 eV below the given state, which may be short-lived.", "On PET-MAD 62 of 64 starts of MoCl5* on the clean face broke up, so it may split as it lands. Its state is only the lowest that stayed whole."]}, "run_times": ["a search for a fragment's layers with the learned potential PET-MAD (89 atoms): 1,170 s on 16 vCPUs (AMD EPYC).", "anneals by molecular dynamics, and relaxations with a learned potential, and not DFT (80 atoms): 114 s on one shared H100.", "relaxations with a learned potential, and not DFT, 2 runs (80 to 86 atoms): 1 to 29 s each on one shared H100.", "rev-vdW-DF2 relaxation of a slab in our DFT code, 6 runs (80 to 86 atoms): 41 to 604 s each on 16 vCPUs (AMD EPYC, Intel Xeon).", "rev-vdW-DF2 single point on a slab in our DFT code, with a search for lower electronic states, 5 runs (80 to 86 atoms): 30 to 1,862 s each on 16 vCPUs (AMD EPYC, Intel Xeon).", "a search for a fragment's poses with the learned potential PET-MAD (86 atoms): 850 s on 16 vCPUs (AMD EPYC).", "r²SCAN+rVV10 single point on a slab in our DFT code, with a search for lower electronic states, 2 runs (80 to 86 atoms): 274 to 642 s each on 16 vCPUs (AMD EPYC, Intel Xeon).", "optB88-vdW single point on a slab in our DFT code, with a search for lower electronic states, 2 runs (80 to 86 atoms): 66 to 797 s each on 16 vCPUs (AMD EPYC, Intel Xeon).", "RPBE single point on a slab in our DFT code, with a search for lower electronic states, 2 runs (80 to 86 atoms): 69 to 527 s each on 16 vCPUs (AMD EPYC, Intel Xeon).", "rev-vdW-DF2 force constants of an adsorbate by finite differences in our DFT code (86 atoms): 3,221 s on 16 vCPUs (Intel Xeon)."]}